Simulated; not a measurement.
{"formula": "CaMgP2Se6", "space_group": "R3", "property": "band gap", "method": {"name": "HSE06, without phonons or spin–orbit coupling, but for the values that name the coupling", "program": "dft", "known_error": "In our tests on 150 semiconductors to which it gave 1 to 4 eV, HSE06 missed the measured gap by 0.3 eV on average, and was up to about 1 eV too narrow in ionic ones."}, "notes": ["HSE06's band edges were sought on its k-mesh, at points where the ground state's bands lie at or near their edges, and where its own levels pointed to a narrower gap. So a place that symmetry doesn't fix is usually taken from those bands, and is only rough.", "Coordinates of k are in the reciprocal axes of the conventional cell."], "values": {"band_gap_eV": 3.08, "gap_type": "direct", "valence_top_at": "near k = (0.67, −0.34, 0.38)", "conduction_bottom_at": "near k = (0.67, −0.34, 0.38)", "least_direct_gap_eV": 3.08, "band_gap_with_spin_orbit_eV": 3.04}, "structure": {"cell": {"a": 6.579, "c": 20.338}, "sites": [["Ca", "3a", 0, 0, 0], ["Mg", "3a", 0, 0, 0.3408], ["P", "3a", 0, 0, 0.615], ["P", "3a", 0, 0, 0.7251], ["Se", "9b", 0.0044, 0.6327, 0.9175], ["Se", "9b", 0.0228, 0.3397, 0.4236]], "relaxed_in": "r²SCAN+rVV10", "starting_structure": "a calculated one from the Materials Project"}, "ground_state": {"method": "r²SCAN+rVV10", "program": "dft", "energy_above_hull_meV_per_atom": 28, "band_gap_eV": 2.48, "magnetic_order": "none"}, "notes_on_the_results": {"notes": ["The gap with spin–orbit coupling is HSE06's, less the 0.04 eV that the coupling takes from the gap in r²SCAN on this structure."]}, "run_times": {"this_property": ["HSE06 single point with band energies (10 atoms, 50 k-points, bands at 5 k-points): 34 s on 16 vCPUs (AMD EPYC).", "r²SCAN single point, 2 runs (10 atoms): 9 s (50 k-points) and 20 s (196 k-points) on 4 vCPUs (AMD EPYC).", "r²SCAN single point with band energies, 3 runs (10 atoms, 50 k-points): from 18 s (bands at 38 k-points) to 19 s (bands at 39 k-points) on 4 vCPUs (AMD EPYC), summing to 56 s.", "r²SCAN+SOC single point with band energies (10 atoms, 50 k-points, with a search for the band edges over many further k-points): 36 s on 16 vCPUs (AMD EPYC).", "Together these used 24 vCPU-minutes.", "Of these, the runs added for a study of the band edges with spin–orbit coupling (methods run: r²SCAN, r²SCAN+SOC) used 15 vCPU-minutes.", "A calculation may also rest on runs that weren't added for it."]}}